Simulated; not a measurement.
{"formula": "LiF", "space_group": "Fm-3m", "property": "the electronic and static permittivities, Born charges and optical vibrations at Γ", "method": {"name": "the dielectric response, starting from the crystal as relaxed in r²SCAN+D4", "program": "our DFT code", "run_in": "r²SCAN+D4", "as_run": ["Our DFT code calculated the response to a field by perturbation theory in r²SCAN, and the vibrations at Γ from displacements in r²SCAN+D4, for the relaxed crystal."], "by_quantity": ["birefringence: r²SCAN, of the electrons alone, at long wavelengths; in size", "electronic permittivity: r²SCAN", "refractive index: r²SCAN, of the electrons alone, at long wavelengths"], "in_general": "Perturbation theory gives the electronic permittivity and, except in most magnets, the Born charges. Where it can't take the ground state's functional, another stands in. Harmonic vibrations give the ions' part. Against measurements, r²SCAN's electronic permittivity was typically 5% off (HSE06's 2%), at worst 31% high or 66% low, and the top frequency 3%. Across 120 crystals, r²SCAN's static permittivity was typically 4% off below 20, and 21% above. Our DFT code gives the electrons' response and force constants. A repeat uses VASP. Our own scripts take slopes where runs give only forces or Berry phases, impose symmetry and sum rules, find the modes, and apply Gonze and Lee's formulas."}, "notes": ["Our DFT code calculated the response to a field by perturbation theory in r²SCAN, and the vibrations at Γ from displacements in r²SCAN+D4, for the relaxed crystal."], "structure": {"cell": {"a": 3.981}, "sites": [["Li", "4a", 0, 0, 0], ["F", "4b", 0.5, 0.5, 0.5]], "relaxed_in": "r²SCAN+D4", "starting_structure": "a measured one from the Crystallography Open Database"}, "values": {"electronic_permittivity": "2.0 (in r²SCAN)", "static_permittivity": 8.3, "refractive_index": "1.413 (in r²SCAN)", "birefringence": "0 (in r²SCAN)", "lowest_optical_vibration_at_Γ_in_cm⁻¹": 325, "highest_vibration_at_Γ_without_the_longitudinal_shift_in_cm⁻¹": 325, "highest_vibration_at_Γ_with_the_longitudinal_shift_in_cm⁻¹": 663}, "notes_on_the_results": {"notes": ["Electronic permittivity ε∞, with the ions held: 2.00. Well below the gap and above the vibrations, the mean gives a refractive index of 1.413.", "Born charges in e, as means over directions: Li +1.04, F −1.04.", "Static permittivity, with the ions free and the cell held: 8.33. The ions' part comes from the vibration at 325 cm⁻¹, whose kinetic energy is 73% Li and 27% F.", "Optical vibrations at Γ, without the longitudinal shift, in cm⁻¹: 325* (×3). Those marked * are infrared-active. With the field that a long polar wave brings, the highest frequency in any direction is 663 cm⁻¹."]}, "run_times": {"this_calculation": ["Our DFT code, r²SCAN+D4 finite-difference Γ-point phonons with their ground state (2 atoms, 8×8×8 k-mesh): 7 s on 4 vCPUs (Intel Xeon).", "Our DFT code, r²SCAN DFPT permittivity and Born charges with their ground state (2 atoms, 8×8×8 k-mesh): 2 s on 4 vCPUs (Intel Xeon).", "Together these used 36 vCPU-seconds."]}}